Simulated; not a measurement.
{"series": "Core levels after adsorption of ZnEt2 on bare silicides and aluminides", "what_changes": "the compound", "about": "These values are gathered from the members' own records, and the series may have further members that aren't given here. A pair of members is compared in the methods that have both. The methods disagree on it if two put it in opposite orders, each by more than any stated margin, and it's otherwise too close to tell if one is within that margin. Signs are counted likewise. A percentage is null where the mean size is within the margin. Agreement between methods doesn't show that they're right.", "quantities": [{"quantity": "Zn 2p3/2 binding energy from the Fermi level, in eV", "methods_and_checks": ["Plane-wave PAW DFT in VASP 6.6.1, as the difference of total energies with and without a core hole, corrected on a surface for the hole's periodic images. Each functional takes the same structure, which r²SCAN+rVV10 in our DFT code relaxed, mostly from a learned potential's proposal. Each element's binding energies are tied to one measured line, so the functionals' agreement on their size shows little, and it's their changes between members that test them. The runs have a frozen core, and on our test molecules r²SCAN's 2p shifts of Al, Si, P and S were on average 6 to 7% larger than all-electron PySCF's, by up to 0.6 eV, and some metals' were off by as large a share or more. A small shift whose initial- and final-state parts nearly cancel can be off by a larger one. A member with unlike atoms of an element gives the sort that its note names. Unless the quantity names an element, that atom can be of another element from one member to the next, as the one that binds comes first. Outside metals each face has its own zero, its vacuum level, so a change of binding energy between faces includes that of their potentials, and spectra wouldn't show it as it stands. Members can differ in their site and coverage, and their own records have the known errors."], "members": [{"member": "bare C54-TiSi₂(001)", "note": "2p3/2 of Zn in ZnEt2, bonded to 2 C, and to 2 Si and 2 Ti of the surface; its sort is unchecked against measurements", "r²SCAN": 1021.48, "RPBE": 1021.49, "PBEsol": 1021.51}, {"member": "bare NiSi(010), in the setting Pnma, whose b is the shortest axis", "note": "2p3/2 of Zn in ZnEt2, bonded to 2 C, and to 2 Ni and Si of the surface; its sort is unchecked against measurements", "r²SCAN": 1021.4, "RPBE": 1021.39, "PBEsol": 1021.4}, {"member": "bare RuAl(110)", "note": "2p3/2 of Zn in ZnEt2, bonded to 2 C, and to 2 Al and 2 Ru of the surface; its sort is unchecked against measurements", "r²SCAN": 1021.42, "RPBE": 1021.45, "PBEsol": 1021.47}], "agreement": {"margin": 0.1, "all methods": {"on_each_member's_sign": {"agree": 3, "disagree": 0}, "on_each_pair's_order": {"agree": 0, "disagree": 0, "too_close_to_tell": 3}}, "RPBE against r²SCAN": {"on_each_member's_sign": {"agree": 3, "disagree": 0}, "on_each_pair's_order": {"agree": 0, "disagree": 0, "too_close_to_tell": 3}, "mean_difference": 0.01, "mean_absolute_difference_as_percent_of_the_mean_size": 0.0, "mean_absolute_difference_in_changes_between_members_as_percent_of_their_mean_size": null}, "PBEsol against r²SCAN": {"on_each_member's_sign": {"agree": 3, "disagree": 0}, "on_each_pair's_order": {"agree": 0, "disagree": 0, "too_close_to_tell": 3}, "mean_difference": 0.0267, "mean_absolute_difference_as_percent_of_the_mean_size": 0.0, "mean_absolute_difference_in_changes_between_members_as_percent_of_their_mean_size": null}}}, {"quantity": "shift from free ZnEt2's Zn bonded to 2 C, in eV", "methods_and_checks": ["Plane-wave PAW DFT in VASP 6.6.1, as the difference of total energies with and without a core hole, corrected on a surface for the hole's periodic images. Each functional takes the same structure, which r²SCAN+rVV10 in our DFT code relaxed, mostly from a learned potential's proposal. Each element's binding energies are tied to one measured line, so the functionals' agreement on their size shows little, and it's their changes between members that test them. The runs have a frozen core, and on our test molecules r²SCAN's 2p shifts of Al, Si, P and S were on average 6 to 7% larger than all-electron PySCF's, by up to 0.6 eV, and some metals' were off by as large a share or more. A small shift whose initial- and final-state parts nearly cancel can be off by a larger one. A member with unlike atoms of an element gives the sort that its note names. Unless the quantity names an element, that atom can be of another element from one member to the next, as the one that binds comes first. Outside metals each face has its own zero, its vacuum level, so a change of binding energy between faces includes that of their potentials, and spectra wouldn't show it as it stands. Members can differ in their site and coverage, and their own records have the known errors."], "members": [{"member": "bare C54-TiSi₂(001)", "note": "2p3/2 of Zn in ZnEt2, bonded to 2 C, and to 2 Si and 2 Ti of the surface; counted from free ZnEt2's Zn bonded to 2 C; its sort is unchecked against measurements", "r²SCAN": -3.18, "RPBE": -3.13, "PBEsol": -3.01}, {"member": "bare NiSi(010), in the setting Pnma, whose b is the shortest axis", "note": "2p3/2 of Zn in ZnEt2, bonded to 2 C, and to 2 Ni and Si of the surface; counted from free ZnEt2's Zn bonded to 2 C; its sort is unchecked against measurements", "r²SCAN": -2.3, "RPBE": -2.35, "PBEsol": -2.23}, {"member": "bare RuAl(110)", "note": "2p3/2 of Zn in ZnEt2, bonded to 2 C, and to 2 Al and 2 Ru of the surface; counted from free ZnEt2's Zn bonded to 2 C; its sort is unchecked against measurements", "r²SCAN": -2.26, "RPBE": -2.25, "PBEsol": -2.09}], "agreement": {"margin": 0.1, "all methods": {"on_each_member's_sign": {"agree": 3, "disagree": 0}, "on_each_pair's_order": {"agree": 2, "disagree": 0, "too_close_to_tell": 1}}, "RPBE against r²SCAN": {"on_each_member's_sign": {"agree": 3, "disagree": 0}, "on_each_pair's_order": {"agree": 2, "disagree": 0, "too_close_to_tell": 1}, "mean_difference": 0.00333, "mean_absolute_difference_as_percent_of_the_mean_size": 1.4, "mean_absolute_difference_in_changes_between_members_as_percent_of_their_mean_size": 10.9}, "PBEsol against r²SCAN": {"on_each_member's_sign": {"agree": 3, "disagree": 0}, "on_each_pair's_order": {"agree": 2, "disagree": 0, "too_close_to_tell": 1}, "mean_difference": 0.137, "mean_absolute_difference_as_percent_of_the_mean_size": 5.3, "mean_absolute_difference_in_changes_between_members_as_percent_of_their_mean_size": 10.9}}}, {"quantity": "C 1s binding energy from the Fermi level, in eV", "methods_and_checks": ["Plane-wave PAW DFT in VASP 6.6.1, as the difference of total energies with and without a core hole, corrected on a surface for the hole's periodic images. Each functional takes the same structure, which r²SCAN+rVV10 in our DFT code relaxed, mostly from a learned potential's proposal. Each element's binding energies are tied to one measured line, so the functionals' agreement on their size shows little, and it's their changes between members that test them. The runs have a frozen core, and on our test molecules r²SCAN's 2p shifts of Al, Si, P and S were on average 6 to 7% larger than all-electron PySCF's, by up to 0.6 eV, and some metals' were off by as large a share or more. A small shift whose initial- and final-state parts nearly cancel can be off by a larger one. A member with unlike atoms of an element gives the sort that its note names. Unless the quantity names an element, that atom can be of another element from one member to the next, as the one that binds comes first. Outside metals each face has its own zero, its vacuum level, so a change of binding energy between faces includes that of their potentials, and spectra wouldn't show it as it stands. Members can differ in their site and coverage, and their own records have the known errors."], "members": [{"member": "bare C54-TiSi₂(001)", "note": "1s of C in ZnEt2, bonded to 2 H, C and Zn, and to Ti of the surface; its sort is unchecked against measurements", "r²SCAN": 284.05, "RPBE": 284.09, "PBEsol": 284.18}, {"member": "bare NiSi(010), in the setting Pnma, whose b is the shortest axis", "note": "1s of C in ZnEt2, bonded to 2 H, C and Zn, and to Ni of the surface; its sort is unchecked against measurements", "r²SCAN": 283.49, "RPBE": 283.57, "PBEsol": 283.66}, {"member": "bare RuAl(110)", "note": "1s of C in ZnEt2, bonded to 2 H, C and Zn, and to Ru of the surface; its sort is unchecked against measurements", "r²SCAN": 283.62, "RPBE": 283.72, "PBEsol": 283.82}], "agreement": {"margin": 0.1, "all methods": {"on_each_member's_sign": {"agree": 3, "disagree": 0}, "on_each_pair's_order": {"agree": 3, "disagree": 0}}, "RPBE against r²SCAN": {"on_each_member's_sign": {"agree": 3, "disagree": 0}, "on_each_pair's_order": {"agree": 3, "disagree": 0}, "mean_difference": 0.0733, "mean_absolute_difference_as_percent_of_the_mean_size": 0.0, "mean_absolute_difference_in_changes_between_members_as_percent_of_their_mean_size": 10.7}, "PBEsol against r²SCAN": {"on_each_member's_sign": {"agree": 3, "disagree": 0}, "on_each_pair's_order": {"agree": 3, "disagree": 0}, "mean_difference": 0.167, "mean_absolute_difference_as_percent_of_the_mean_size": 0.1, "mean_absolute_difference_in_changes_between_members_as_percent_of_their_mean_size": 12.5}}}, {"quantity": "shift from free ZnEt2's C bonded to 2 H, C and Zn, in eV", "methods_and_checks": ["Plane-wave PAW DFT in VASP 6.6.1, as the difference of total energies with and without a core hole, corrected on a surface for the hole's periodic images. Each functional takes the same structure, which r²SCAN+rVV10 in our DFT code relaxed, mostly from a learned potential's proposal. Each element's binding energies are tied to one measured line, so the functionals' agreement on their size shows little, and it's their changes between members that test them. The runs have a frozen core, and on our test molecules r²SCAN's 2p shifts of Al, Si, P and S were on average 6 to 7% larger than all-electron PySCF's, by up to 0.6 eV, and some metals' were off by as large a share or more. A small shift whose initial- and final-state parts nearly cancel can be off by a larger one. A member with unlike atoms of an element gives the sort that its note names. Unless the quantity names an element, that atom can be of another element from one member to the next, as the one that binds comes first. Outside metals each face has its own zero, its vacuum level, so a change of binding energy between faces includes that of their potentials, and spectra wouldn't show it as it stands. Members can differ in their site and coverage, and their own records have the known errors."], "members": [{"member": "bare C54-TiSi₂(001)", "note": "1s of C in ZnEt2, bonded to 2 H, C and Zn, and to Ti of the surface; counted from free ZnEt2's C bonded to 2 H, C and Zn; its sort is unchecked against measurements", "r²SCAN": -1.64, "RPBE": -1.69, "PBEsol": -1.59}, {"member": "bare NiSi(010), in the setting Pnma, whose b is the shortest axis", "note": "1s of C in ZnEt2, bonded to 2 H, C and Zn, and to Ni of the surface; counted from free ZnEt2's C bonded to 2 H, C and Zn; its sort is unchecked against measurements", "r²SCAN": -1.25, "RPBE": -1.33, "PBEsol": -1.23}, {"member": "bare RuAl(110)", "note": "1s of C in ZnEt2, bonded to 2 H, C and Zn, and to Ru of the surface; counted from free ZnEt2's C bonded to 2 H, C and Zn; its sort is unchecked against measurements", "r²SCAN": -1.09, "RPBE": -1.14, "PBEsol": -1.0}], "agreement": {"margin": 0.1, "all methods": {"on_each_member's_sign": {"agree": 3, "disagree": 0}, "on_each_pair's_order": {"agree": 3, "disagree": 0}}, "RPBE against r²SCAN": {"on_each_member's_sign": {"agree": 3, "disagree": 0}, "on_each_pair's_order": {"agree": 3, "disagree": 0}, "mean_difference": -0.06, "mean_absolute_difference_as_percent_of_the_mean_size": 4.5, "mean_absolute_difference_in_changes_between_members_as_percent_of_their_mean_size": 5.5}, "PBEsol against r²SCAN": {"on_each_member's_sign": {"agree": 3, "disagree": 0}, "on_each_pair's_order": {"agree": 3, "disagree": 0}, "mean_difference": 0.0533, "mean_absolute_difference_as_percent_of_the_mean_size": 4.0, "mean_absolute_difference_in_changes_between_members_as_percent_of_their_mean_size": 12.7}}}, {"quantity": "shift from free ZnEt2's C bonded to 3 H and C, in eV", "methods_and_checks": ["Plane-wave PAW DFT in VASP 6.6.1, as the difference of total energies with and without a core hole, corrected on a surface for the hole's periodic images. Each functional takes the same structure, which r²SCAN+rVV10 in our DFT code relaxed, mostly from a learned potential's proposal. Each element's binding energies are tied to one measured line, so the functionals' agreement on their size shows little, and it's their changes between members that test them. The runs have a frozen core, and on our test molecules r²SCAN's 2p shifts of Al, Si, P and S were on average 6 to 7% larger than all-electron PySCF's, by up to 0.6 eV, and some metals' were off by as large a share or more. A small shift whose initial- and final-state parts nearly cancel can be off by a larger one. A member with unlike atoms of an element gives the sort that its note names. Unless the quantity names an element, that atom can be of another element from one member to the next, as the one that binds comes first. Outside metals each face has its own zero, its vacuum level, so a change of binding energy between faces includes that of their potentials, and spectra wouldn't show it as it stands. Members can differ in their site and coverage, and their own records have the known errors."], "members": [{"member": "bare C54-TiSi₂(001)", "note": "1s of C in ZnEt2, bonded to 3 H and C; counted from free ZnEt2's C bonded to 3 H and C; its sort is unchecked against measurements", "r²SCAN": -1.65, "RPBE": -1.69, "PBEsol": -1.64}, {"member": "bare NiSi(010), in the setting Pnma, whose b is the shortest axis", "note": "1s of C in ZnEt2, bonded to 3 H and C; counted from free ZnEt2's C bonded to 3 H and C; its sort is unchecked against measurements", "r²SCAN": -1.6, "RPBE": -1.69, "PBEsol": -1.6}, {"member": "bare RuAl(110)", "note": "1s of C in ZnEt2, bonded to 3 H and C; counted from free ZnEt2's C bonded to 3 H and C; its sort is unchecked against measurements", "r²SCAN": -1.25, "RPBE": -1.33, "PBEsol": -1.24}], "agreement": {"margin": 0.1, "all methods": {"on_each_member's_sign": {"agree": 3, "disagree": 0}, "on_each_pair's_order": {"agree": 2, "disagree": 0, "too_close_to_tell": 1}}, "RPBE against r²SCAN": {"on_each_member's_sign": {"agree": 3, "disagree": 0}, "on_each_pair's_order": {"agree": 2, "disagree": 0, "too_close_to_tell": 1}, "mean_difference": -0.07, "mean_absolute_difference_as_percent_of_the_mean_size": 4.7, "mean_absolute_difference_in_changes_between_members_as_percent_of_their_mean_size": 12.5}, "PBEsol against r²SCAN": {"on_each_member's_sign": {"agree": 3, "disagree": 0}, "on_each_pair's_order": {"agree": 2, "disagree": 0, "too_close_to_tell": 1}, "mean_difference": 0.00667, "mean_absolute_difference_as_percent_of_the_mean_size": 0.4, "mean_absolute_difference_in_changes_between_members_as_percent_of_their_mean_size": 2.5}}}, {"quantity": "shift from the substrate's own line, of a surface atom that the species has changed, in eV", "methods_and_checks": ["Plane-wave PAW DFT in VASP 6.6.1, as the difference of total energies with and without a core hole, corrected on a surface for the hole's periodic images. Each functional takes the same structure, which r²SCAN+rVV10 in our DFT code relaxed, mostly from a learned potential's proposal. Each element's binding energies are tied to one measured line, so the functionals' agreement on their size shows little, and it's their changes between members that test them. The runs have a frozen core, and on our test molecules r²SCAN's 2p shifts of Al, Si, P and S were on average 6 to 7% larger than all-electron PySCF's, by up to 0.6 eV, and some metals' were off by as large a share or more. A small shift whose initial- and final-state parts nearly cancel can be off by a larger one. A member with unlike atoms of an element gives the sort that its note names. Unless the quantity names an element, that atom can be of another element from one member to the next, as the one that binds comes first. Outside metals each face has its own zero, its vacuum level, so a change of binding energy between faces includes that of their potentials, and spectra wouldn't show it as it stands. Members can differ in their site and coverage, and their own records have the known errors."], "members": [{"member": "bare C54-TiSi₂(001)", "note": "2p3/2 of surface Ti bonded to H and 8 Si, and to C and Zn of the species; its sort is unchecked against measurements", "r²SCAN": 0.73, "RPBE": 0.66, "PBEsol": 0.67}, {"member": "bare NiSi(010), in the setting Pnma, whose b is the shortest axis", "note": "2p3/2 of surface Ni bonded to 4 Si, and to C and Zn of the species; its sort is unchecked against measurements", "r²SCAN": -0.66, "RPBE": -0.63, "PBEsol": -0.61}, {"member": "bare RuAl(110)", "note": "3d5/2 of surface Ru bonded to H, 6 Al and 4 Ru, and to C and Zn of the species; its sort is unchecked against measurements", "r²SCAN": 0.29, "RPBE": 0.26, "PBEsol": 0.28}], "agreement": {"margin": 0.1, "all methods": {"on_each_member's_sign": {"agree": 3, "disagree": 0}, "on_each_pair's_order": {"agree": 3, "disagree": 0}}, "RPBE against r²SCAN": {"on_each_member's_sign": {"agree": 3, "disagree": 0}, "on_each_pair's_order": {"agree": 3, "disagree": 0}, "mean_difference": -0.0233, "mean_absolute_difference_as_percent_of_the_mean_size": 7.7, "mean_absolute_difference_in_changes_between_members_as_percent_of_their_mean_size": 7.2}, "PBEsol against r²SCAN": {"on_each_member's_sign": {"agree": 3, "disagree": 0}, "on_each_pair's_order": {"agree": 3, "disagree": 0}, "mean_difference": -0.00667, "mean_absolute_difference_as_percent_of_the_mean_size": 7.1, "mean_absolute_difference_in_changes_between_members_as_percent_of_their_mean_size": 7.9}}}]}